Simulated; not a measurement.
{"formula": "Sr2RuGa3", "space_group": "P6_3/mmc", "property": "Mössbauer parameters", "of": {"nucleus": "99Ru"}, "method": {"name": "r²SCAN", "program": "dft", "known_error": "In our tests its isomer shifts missed 11 measured ones by 0.06 mm/s on average, of a range of 1.9."}, "notes": ["The parameters are for atoms at rest. Velocities are for the γ ray of 89.4 keV. The coupling is eQVzz, for the excited level's tabulated quadrupole moment Q of +231 mb (Stone, IAEA, INDC(NDS)-0833, 2021).", "The isomer shift is against Ru metal, from the density at the nucleus by a straight line that is fitted to the measured shifts of 11 sites. Four of those are complex ions, which we calculated in salts of our own choice. We haven't compared this nucleus's calculated couplings with measured ones."], "structure": {"cell": {"a": 5.85, "c": 8.76}, "sites": [["Sr", "4f", "1/3", "2/3", 0.0485], ["Ru", "2a", 0, 0, 0], ["Ga", "6h", 0.8502, 0.7004, 0.25]], "relaxed_in": "r²SCAN", "starting_structure": "a calculated one from the Alexandria database"}, "values": {"sites": {"Ru": {"isomer_shift_mm_per_s": -0.39, "quadrupole_coupling_mm_per_s": -0.49, "Vzz_1e21_V_per_m2": -6.29, "asymmetry": 0, "Vzz_axis": "along c"}}}, "ground_state": {"method": "r²SCAN", "program": "dft", "energy_above_hull_meV_per_atom": 63, "magnetic_order": "none"}, "notes_on_the_results": {"notes": ["By Löwdin's projections, Ru's d orbitals hold 7.45 electrons, and dxy + dx²−y² − (dxz + dyz)/2 − dz² is +0.11, with z along the axis of Vzz. These counts move charge from anions to cations, so they compare only between sites with like neighbours, and to about 0.03 electron. A positive imbalance makes Vzz more positive, but uneven p orbitals, which aren't counted, often outweigh it."]}, "run_times": {"this_property": ["r²SCAN single point with electric field gradients (12 atoms, 968 k-points): 11 s on 16 vCPUs (AMD EPYC).", "r²SCAN single point with electric field gradients (12 atoms, 486 k-points): 20 s on 4 vCPUs (AMD EPYC).", "r²SCAN single point (12 atoms, 486 k-points): 29 s on 4 vCPUs (AMD EPYC).", "Together these used 6.2 vCPU-minutes."]}}